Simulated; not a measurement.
{"formula": "Al2GeO", "space_group": "I-42d", "property": "Seebeck coefficient against doping and temperature", "of": {"carriers": "holes"}, "method": {"name": "Boltzmann equation at a constant relaxation time, on HSE06's bands with spin–orbit coupling, as our own script fitted them to its levels and r²SCAN's", "program": "The DFT code and BoltzTraP2 26.3.1", "known_error": "In our tests on five undoped semimetals at 300 K, it had the wrong sign in two, and missed the measured coefficients by 8 to 79 μV/K, while it gave another, Fe₂VAl, a false gap of about 1 eV. In later tests with the DFT code on ScAs and WSi₂, whose bands overlap by over 1 eV, it had the right signs, and missed their small coefficients by up to 7 μV/K. Our only test on a doped crystal whose bands overlap by over 0.1 eV in r²SCAN was Cu₃SbSe₄, which is really a semiconductor, and there it missed measured coefficients by up to 370 μV/K."}, "notes": ["BoltzTraP2 interpolated the bands from 534 k-points that symmetry leaves distinct, and misses further points near the edges by about 1 meV.", "Each mass is that of one parabolic band with as many holes and the same conductivity or Seebeck coefficient. Those are of the holes alone, and count the undoped crystal's own among them.", "The values without an axis are for grains of all orientations side by side.", "While one sign of carrier conducts, the coefficient depends on how the relaxation time changes with energy, and not on its length. The second set of values has scattering in proportion to the density of states, which in doped crystals missed measurements by more, nearly always falling short, and sometimes had the wrong sign. Among undoped semimetals it had the measured sign in CoSi, NbP, NbAs, TaAs and ScAs, but on r²SCAN's bands not in Fe₂VAl.", "Doping only moves the Fermi level in the static crystal's bands, which is crude at 10²¹ per cm³. Phonon drag and polarons are left out, and whether the crystal can be so doped or so heated isn't calculated."], "caution": "Some of these results are doubtful; see the notes after them.", "values": {"net_doping_per_cm3": [1e+18, 1e+19, 1e+20, 1e+21], "seebeck_coefficient_microvolt_per_K": {"300 K": [11, 13, 27, 27], "600 K": [11, 14, 38, 52], "900 K": [11, 14, 39, 73]}, "seebeck_coefficient_with_scattering_by_density_of_states_microvolt_per_K": {"300 K": [-30, -27, -1, 10], "600 K": [-44, -42, -22, 19], "900 K": [-41, -41, -30, 22]}, "seebeck_coefficient_by_axis_microvolt_per_K": {"a": {"300 K": [16, 18, 31, 26], "600 K": [19, 22, 44, 50], "900 K": [18, 21, 46, 70]}, "c": {"300 K": [-5, -3, 14, 31], "600 K": [-11, -9, 18, 59], "900 K": [-9, -7, 19, 82]}}, "conductivity_over_relaxation_time_1e18_per_ohm_m_s": {"300 K": [18, 18, 20, 70], "600 K": [21, 21, 23, 69], "900 K": [26, 26, 27, 68]}, "conductivity_over_relaxation_time_by_axis_1e18_per_ohm_m_s": {"a": {"300 K": [20, 20, 23, 81], "600 K": [23, 24, 26, 79], "900 K": [28, 28, 30, 77]}, "c": {"300 K": [14, 14, 14, 49], "600 K": [17, 16, 17, 48], "900 K": [20, 20, 20, 48]}}, "undoped_seebeck_coefficient_microvolt_per_K": {"300 K": 11, "600 K": 11, "900 K": 11}, "undoped_seebeck_coefficient_with_scattering_by_density_of_states_microvolt_per_K": {"300 K": -30, "600 K": -44, "900 K": -41}, "undoped_seebeck_coefficient_by_axis_microvolt_per_K": {"a": {"300 K": 16, "600 K": 19, "900 K": 18}, "c": {"300 K": -5, "600 K": -12, "900 K": -9}}, "undoped_conductivity_over_relaxation_time_1e18_per_ohm_m_s": {"300 K": 18, "600 K": 21, "900 K": 26}, "undoped_conductivity_over_relaxation_time_by_axis_1e18_per_ohm_m_s": {"a": {"300 K": 20, "600 K": 23, "900 K": 28}, "c": {"300 K": 14, "600 K": 17, "900 K": 20}}, "undoped_carriers_of_each_sign_per_cm3": {"300 K": 8e+19, "600 K": 1e+20, "900 K": 1.3e+20}, "fermi_level_below_the_valence_band_top_eV": {"300 K": [0.08, 0.08, 0.12, 0.39], "600 K": [0.06, 0.07, 0.11, 0.38], "900 K": [0.05, 0.06, 0.1, 0.36]}, "conductivity_mass_in_electron_masses": {"300 K": [0.33, 0.33, 0.33, 0.4], "600 K": [0.34, 0.34, 0.35, 0.41], "900 K": [0.36, 0.36, 0.36, 0.43]}, "seebeck_mass_in_electron_masses": {"300 K": [0.85, 0.85, 0.86, 0.91], "600 K": [0.86, 0.86, 0.86, 0.91], "900 K": [0.87, 0.87, 0.87, 0.92]}, "highest_power_factor_over_relaxation_time_1e10_W_per_m_K2_s": {"300 K": 5.6, "600 K": 19, "900 K": 36}, "doping_at_that_power_factor_per_cm3": {"300 K": 7e+20, "600 K": 8e+20, "900 K": 1e+21}, "seebeck_coefficient_at_that_power_factor_microvolt_per_K": {"300 K": 34, "600 K": 57, "900 K": 73}, "overlap_of_these_bands_eV": 0.27}, "structure": {"cell": {"a": 4.888, "c": 10.532}, "sites": [["Al", "8d", 0.3388, 0.25, 0.125], ["Ge", "4a", 0, 0, 0], ["O", "4b", 0, 0, 0.5]], "relaxed_in": "r²SCAN", "starting_structure": "a guess, made by putting other elements into a known structure and scaling its cell"}, "ground_state": {"method": "r²SCAN", "program": "dft", "energy_above_hull_meV_per_atom": 376, "magnetic_order": "none"}, "notes_on_the_results": {"notes": ["The bands are r²SCAN's, corrected by a fit to HSE06's own levels at 50 k-points. Near the edges the fit misses a point that is left out of it by about 2 meV, on average.", "The bands have an overlap of 0.27 eV, against an overlap of 0.47 eV in r²SCAN with spin–orbit coupling. A narrow gap or an overlap can change much with the method, and these results with it.", "Within 0.3 eV of their top, the valence bands have maxima at a point near k = (0.27, 0.27, 0) (4 valleys). Here k is in the reciprocal axes of the conventional cell. Valleys with a barrier of under 15 meV between them count as one.", "If the real crystal has a gap, even HSE06 may leave it too narrow or closed, since the structure was relaxed without one, which can move the bonds that set it.", "The undoped crystal's own electrons and holes change the coefficient by 10 μV/K or more up to 10²⁰ per cm³ at 300 K, up to 10²⁰ at 600 K and up to 10²⁰ at 900 K, and the second set's often at heavier doping and lower temperature too. Those values hang on the overlap, and on giving electrons and holes the same relaxation time.", "The undoped values hang on the overlap, and the coefficient above all on the assumption that electrons and holes have the same relaxation time. At 300, 600 and 900 K the two sets disagree even in its sign, so the bands alone don't settle it.", "The highest power factor is sought among the dopings of 10¹⁷ to 10²¹ per cm³ that give the coefficient the carriers' own sign, and leave the Fermi level within 0.5 eV of the overlap. At 900 K it is still rising at one of those limits. At 300, 600 and 900 K its coefficient is under 100 μV/K in size, so the carriers' own conduction of heat would leave a poor thermoelectric.", "The remaining notes are on the crystal's structure and ground state.", "The crystal's relaxation moved far from the starting structure.", "The ground state's bands, in r²SCAN, touch or overlap only slightly, and that functional can close a real gap."]}, "run_times": {"this_property": ["r²SCAN+SOC single point with band energies, 9 runs (8 atoms, 400 k-points): from 8 s (bands at 12 k-points) to 20 s (bands at 128 k-points) on 16 vCPUs (AMD EPYC), summing to 2.2 min.", "Gaussian-process model of a hybrid's correction to the bands, 3 runs: 2 s each on 4 vCPUs (AMD EPYC), summing to 6 s.", "HSE06+SOC single point with band energies, 2 runs (8 atoms, 75 k-points, light settings): 56 s (bands at 17 k-points) and 78 s (bands at 21 k-points) on 16 vCPUs (AMD EPYC).", "BoltzTraP2, band interpolation and Boltzmann transport (8 atoms, 10 bands, 534 irreducible k-points): 17 s on 4 vCPUs (AMD EPYC).", "BoltzTraP2, band interpolation and search for valleys (8 atoms, 10 bands, 534 irreducible k-points): 15 s on 4 vCPUs (AMD EPYC).", "Together these used 73 vCPU-minutes."]}}